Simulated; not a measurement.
{"formula": "Sc5Pd9Si7", "space_group": "P-6", "property": "relaxed structure and formation energy", "method": {"name": "r²SCAN", "program": "dft", "known_error": "On alloys and other crystals with few anions or none in our tests, it missed measured formation enthalpies by 0.05 eV per atom and volumes by 1.5% on average. Its competing phases and elements may have used any of our builds. Put on one zero, their energies agreed within 0.13 meV per atom in nine of ten, but about one magnetic run in fifty ended in another state."}, "notes": ["A learned potential took the relaxation's first steps, and DFT finished it. No distortion of lower symmetry was looked for, except any that an order of spins or orbitals brings, so the crystal may be unstable against one.", "The hull is built from a list of measured and predicted phases of these elements, in the same method. Most of those were relaxed by a learned potential and then loosely by DFT, which in a few left the potential's cell as it was.", "In our tests the cohesive energies of 22 transition metals missed by 0.4 eV per atom on average, and a compound carries its elements' errors in proportion.", "The states at the Fermi level are averaged over about 0.1 eV.", "A label such as Sc1 counts that element's sites, in the structure's order.", "The formation energy is relative to hcp Sc (ferromagnetic in r²SCAN, unlike the real metal; the moments lower that metal by about 40 meV per Sc atom), fcc Pd (ferromagnetic in r²SCAN, unlike the real metal; the moments lower that metal by about 10 meV per Pd atom) and diamond Si.", "Our list of phases has no other structure of this formula, so none was compared."], "values": {"formation_energy_eV_per_atom": -0.944, "energy_above_hull_meV_per_atom": 0, "cohesive_energy_eV_per_atom": 5.22, "band_gap_eV": 0.0, "states_at_fermi_level_per_eV_per_atom": 0.29, "unenhanced_sommerfeld_coefficient_mJ_per_K2_per_mol_of_atoms": 0.68, "density_g_per_cm3": 6.86, "volume_Å3_per_atom": 15.9, "magnetic_order": "none", "dimensions_of_bonding": 3, "is_polar": false, "nearest_neighbours_Å": {"Pd–Si": 2.36, "Sc–Si": 2.77}, "neighbours": {"Sc1": "6 Si at 2.98 Å and 9 Pd (6 at 3.17 and 3 at 3.37 Å)", "Sc2": "6 Si at 2.92 Å and 9 Pd (6 at 3.23 and 3 at 3.26 Å)", "Sc3": "5 Si (2 at 2.77, 1 at 2.78 and 2 at 2.83 Å), 7 Pd (4 at 2.94, 1 at 2.95 and 2 at 3.05 Å) and 2 Sc at 3.39 Å", "Pd1": "4 Si (1 at 2.36, 1 at 2.43 and 2 at 2.48 Å), 4 Pd (2 at 2.81 and 2 at 2.86 Å) and 4 Sc (1 at 2.95, 2 at 3.23 and 1 at 3.37 Å) [distorted cuboctahedron]", "Pd2": "4 Si (1 at 2.37, 1 at 2.40 and 2 at 2.71 Å, the nearest two 110° apart), 3 Pd (1 at 2.78 and 2 at 2.86 Å) and 4 Sc (2 at 2.94 and 2 at 3.17 Å)", "Pd3": "4 Si (2 at 2.47, 1 at 2.49 and 1 at 2.50 Å), 3 Pd (1 at 2.78 and 2 at 2.81 Å) and 5 Sc (2 at 2.94, 2 at 3.05 and 1 at 3.26 Å) [distorted cuboctahedron]", "Si1": "3 Pd at 2.49 Å and 6 Sc at 2.77 Å", "Si2": "6 Pd at 2.36 to 2.71 Å and 3 Sc (1 at 2.78 and 2 at 2.92 Å)", "Si3": "5 Pd at 2.37 to 2.50 Å and 4 Sc (2 at 2.83 and 2 at 2.98 Å)"}, "shortest_distances_of_other_pairs_Å": {"Si–Si": 3.76}, "lowest_mixture_of_other_formulas": [{"formula": "Sc3Pd4Si4", "space_group": "Immm", "share_of_atoms": 0.655, "formation_energy_eV_per_atom": -0.951, "structure_is_by_analogy": true}, {"formula": "ScPd2Si", "space_group": "Pnma", "share_of_atoms": 0.238, "formation_energy_eV_per_atom": -0.954, "structure_is_by_analogy": true}, {"formula": "Pd2Si", "space_group": "P-62m", "share_of_atoms": 0.107, "formation_energy_eV_per_atom": -0.683, "structure_is_from": "the Materials Project"}], "energy_above_that_mixture_meV_per_atom": -21}, "structure": {"cell": {"a": 9.937, "c": 3.905}, "sites": [["Sc", "1a", 0, 0, 0], ["Sc", "1d", "1/3", "2/3", 0.5], ["Sc", "3j", 0.4393, 0.2089, 0], ["Pd", "3j", 0.1125, 0.7309, 0], ["Pd", "3k", 0.0267, 0.2637, 0.5], ["Pd", "3k", 0.499, 0.454, 0.5], ["Si", "1f", "2/3", "1/3", 0.5], ["Si", "3j", 0.0944, 0.4775, 0], ["Si", "3k", 0.2367, 0.2148, 0.5]], "relaxed_in": "r²SCAN", "before_relaxation": {"source": "a guess, made by putting other elements into another crystal's structure, and relaxing or resizing it with learned potentials", "space_group": "P-6", "cell": {"a": 9.99, "c": 3.9}, "sites": [["Sc", "1a", 0, 0, 0], ["Sc", "1d", "1/3", "2/3", 0.5], ["Sc", "3j", 0.4399, 0.21, 0], ["Pd", "3j", 0.1148, 0.7294, 0], ["Pd", "3k", 0.0259, 0.2641, 0.5], ["Pd", "3k", 0.5024, 0.4546, 0.5], ["Si", "1f", "2/3", "1/3", 0.5], ["Si", "3j", 0.092, 0.4752, 0], ["Si", "3k", 0.2374, 0.216, 0.5]]}}, "notes_on_the_results": {"notes": ["The relaxed crystal is itself among the listed phases, one built by analogy with a form of Sc₅Pt₉Si₇.", "No lower state came from starting with parallel spins."]}, "run_times": {"relaxation_and_ground_state": ["The learned potential PET-MAD, first guess at the structure, which DFT may not use (21 atoms): 11 s on 4 vCPUs (AMD EPYC).", "r²SCAN single point, 2 runs (21 atoms): 23 s (144 k-points, light settings) and 52 s (54 k-points, spin-polarised) on 4 vCPUs (AMD EPYC).", "r²SCAN single point, 3 runs (21 atoms): from 14 s (325 k-points) to 17 s (144 k-points, spin-polarised, light settings) on 16 vCPUs (AMD EPYC), summing to 45 s.", "r²SCAN relaxation (21 atoms, 160 k-points, 5 steps): 22 s on 16 vCPUs (AMD EPYC).", "r²SCAN single point with band energies (21 atoms, 160 k-points, bands at 113 k-points): 33 s on 16 vCPUs (AMD EPYC).", "Together these used 32 vCPU-minutes."]}}